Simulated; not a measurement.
{"formula": "EuNiSi2", "space_group": "Cmcm", "property": "surface energy and work function", "of": {"face": "(0 1 0)", "terminations": ["Ni, with 2 Si at 1.14 Å beneath it as cut", "Eu, with Si at 1.08 Å beneath it as cut"]}, "method": {"name": "r²SCAN on a slab", "program": "dft", "known_error": "In our r²SCAN tests on four faces of Fe and Ni, work functions were 0.25 to 1.0 eV too low, and Fe's mean surface energy matched measurement; other magnets' are untested."}, "notes": ["The slab was started in the crystal's magnetic order, and no other was tried at the face.", "The surface stress is rough: in our test on one face of a metal, it went from 0.8 to 1.9 N/m with the mesh and the thickness.", "The moments are sizes, for each element's outermost atoms, however deep those lie. Each is within a sphere whose radius is about 0.4 of its atom's shortest bond, so a change in that bond at the face changes the value by that alone.", "The slab's two sides differ, so its energy and stress are their means, and any pair of numbers is in the order of the terminations.", "The slab is bare and stoichiometric. A learned potential (PET-OMat) chose its cut and starting positions, from which r²SCAN relaxed it, with its middle held. A reconstruction may have been missed, and no other thickness was tried.", "The remaining notes are on the crystal's structure and ground state.", "r²SCAN puts Eu's filled 4f levels too high, which narrows the gap of a compound of divalent Eu or closes it, and its volume can be 5% too small. It also binds trivalent Eu too weakly, by about 0.6 eV for each Eu atom beyond its usual error, in our test against measurement.", "r²SCAN can choose the wrong magnetic order in a metal."], "structure": {"cell": {"a": 4.15, "b": 16.455, "c": 4.015}, "sites": [["Eu", "4c", 0, 0.1074, 0.25], ["Ni", "4c", 0, 0.319, 0.25], ["Si", "4c", 0, 0.4585, 0.25], ["Si", "4c", 0, 0.7504, 0.25]], "relaxed_in": "r²SCAN", "starting_structure": "a calculated one from the Materials Project", "slab": {"atoms": 32, "thickness_A": 16.5, "surface_cell": {"a": 5.78, "b": 5.77, "gamma": 88.1}}}, "values": {"mean_surface_energy_J_per_m2": 1.68, "work_function_eV": [4.67, 1.97], "mean_tensile_surface_stress_averaged_over_directions_N_per_m": 1.4, "outer_atoms_move_out_from_slab_middle_A": [{"Ni": -0.04}, {"Eu": -0.13}], "moment_within_spheres_of_topmost_atoms_μB": [{"Eu": 6.65}, {"Eu": 6.82}], "their_moment_within_spheres_in_the_crystal_μB": [{"Eu": 6.65}, {"Eu": 6.65}]}, "ground_state": {"method": "r²SCAN", "program": "dft", "energy_above_hull_meV_per_atom": 0, "magnetic_order": "antiferromagnetic"}, "notes_on_the_results": {"notes": ["The cut breaks 24.0 Eu–Ni (3.13 Å), 24.0 Eu–Si (3.08 to 3.14 Å) and 6.0 Ni–Si (2.30 Å) bonds per nm², for the two new faces together.", "Another cut of this face gives 1.58 J/m², as the mean of its two sides."]}, "run_times": {"this_property": ["The learned potential PET-OMat, first guess at the structure, which DFT may not use (16 atoms): 8 s on 4 vCPUs (AMD EPYC).", "The learned potential PET-OMat, screening and relaxations of candidate slabs, 4 runs: from 29 s (at most 96 atoms, 1 face) to 2.9 min (at most 96 atoms, 12 faces) on 16 vCPUs (AMD EPYC), summing to 5.4 min.", "r²SCAN relaxation in a fixed cell, 4 runs (spin-polarised, cell with vacuum): from 99 s (48 atoms, 25 k-points, 4 steps) to 3.1 min (32 atoms, 49 k-points, 6 steps) on 16 vCPUs (AMD EPYC), summing to 8.9 min.", "r²SCAN single point, 7 runs (spin-polarised): from 81 s (16 atoms, 800 k-points) to 3.2 min (32 atoms, 100 k-points, cell with vacuum) on 16 vCPUs (AMD EPYC), summing to 16 min.", "Together these used 8.2 vCPU-hours.", "These runs were for 4 cuts of its faces together."]}}